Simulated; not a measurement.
{"formula": "K2TiO3", "space_group": "Cmcm", "property": "point defect", "of": {"defect": "interstitial H"}, "method": {"name": "DD-RSH-CAM supercell at one k-point, with the atoms held where r²SCAN left them after a search in PBEsol, and corrected for its size", "program": "Our DFT code for the hybrid's energies, with VASP 6.6.1 for the search and the defect's orbitals, our DFT code for the band gap and the permittivities, and pydefect 0.10.1 for the correction", "known_error": "Hydrogen's levels were 0.13 eV from measured ones on average in eight semiconductors, though in wide gaps it came out deep where a shallow state is also seen. Those checks against measurement, and any on this hybrid's levels in the notes, took its energies from VASP, and weren't repeated with our DFT code's, which are used here."}, "notes": ["Charges from +1 to −1 were calculated, in a supercell of 72 atoms whose images lie 10.0 Å apart. There, at one mean-value k-point, away from Γ, VASP relaxed twelve defect structures with PBEsol, and then, with r²SCAN, the best at each charge that the defect held. A relaxation stops, often at its first step in the second functional, once it is predicted to gain under 4 meV more in the first or 8 meV in the second, and that gain is counted. One that runs out of steps may have up to 50 meV left. The size correction (after Kumagai and Oba) uses a static permittivity of 7 to 24 by axis.", "Only its likeliest places were calculated, so a lower one may have been missed. Only the nearest neighbours are listed, so longer bonds may be left out.", "The remaining notes are on the crystal's structure and ground state.", "In a wide-gap oxide of Ti, V, Nb, Ta, Mo or W, the gap in r²SCAN is typically 0 to 15% below the measured edge of absorption, by our tests."], "caution": "Some of these results are doubtful; see the notes after them.", "structure": {"cell": {"a": 10.029, "b": 6.955, "c": 5.446}, "sites": [["K", "8g", 0.1624, 0.1482, 0.25], ["Ti", "4c", 0, 0.5852, 0.25], ["O", "4c", 0, 0.8379, 0.25], ["O", "8e", 0.3737, 0, 0]], "relaxed_in": "r²SCAN", "starting_structure": "a calculated one from the Materials Project"}, "values": {"host_band_gap_eV": 7.45, "stable_charges": [1, -1], "transition_levels": [{"charges": "+1/-1", "above_valence_band_eV": 5.29, "below_conduction_band_eV": 2.16}]}, "ground_state": {"method": "r²SCAN", "program": "our DFT code", "energy_above_hull_meV_per_atom": 0, "magnetic_order": "none"}, "notes_on_the_results": {"notes": ["VASP then ran DD-RSH-CAM on three of the defect's structures and on the perfect cell, with the atoms held. Those are the states that were stable in r²SCAN or might become so, and the hybrid hasn't tested any other charge. The valence-band top is the perfect cell's highest level, moved by r²SCAN's step from its k-point to the true top, and the gap of 7.5 eV is DD-RSH-CAM's by our DFT code. DD-RSH-CAM's share of exact exchange falls from 100% at short range to 32% at long range, which is the inverse of the crystal's electronic permittivity, and is half way between at 0.3 Å. Where a band edge is made of d levels whose shell isn't full, DD-RSH-CAM's gap can be far too wide: by 1 to 3 eV in the monoxides from MnO to NiO (Liu et al., 2020, J. Phys.: Condens. Matter 32, 015502). In our tests it is 0.7 eV too wide in TiO₂, whose shell is empty, and in LiCoO₂, whose cobalt has no moment, it is 6.5 eV where HSE06 gives 4.2. Our DFT code then ran each of VASP's DD-RSH-CAM supercells again, with its own PAW files, starting from VASP's spins, and sought no other spin. The hybrid's energies and forces, the potentials for its size corrections and the perfect cell's levels are all our DFT code's. VASP's runs give only the shapes and heights of the defect's orbitals, which decide whether a state counts, and the atoms' shares of the spin.", "As the Fermi level rises through the gap, the defect's charge goes from +1 to −1. (+1/−1) lies 5.29 eV above the valence-band top and 2.16 eV below the conduction-band bottom. It takes more than one electron at once (negative U), and there the charge 0 lies 0.12 eV higher.", "Counting from the valence-band top, the study from r²SCAN's energies, in HSE06's gap of 5.2 eV, has (+1/−1) at 3.76 eV. That puts (+1/−1) 1.43 eV below HSE06's conduction-band bottom. That study's figures are by VASP.", "At a charge of +1, it has 1 O at 1.02 Å. At a charge of −1, it has 1 Ti at 1.83 Å and 2 K at 2.31 to 2.45 Å, and one O atom has moved 0.8 Å away from it.", "At a charge of 0, DD-RSH-CAM leaves a force of 1.7 eV/Å, net of any in the perfect cell, on an atom of a localised state that misses being stable by 0.12 eV, so that state might gain up to some tenths of an eV by relaxing."]}, "run_times": {"this_property": ["Our DFT code, r²SCAN DFPT permittivity and Born charges with their ground state (12 atoms, 75 k-points, further k-points of its own for the field's response): 9 s on 16 vCPUs (AMD EPYC).", "Our DFT code, RPA@r²SCAN dielectric matrix at one q-point with its ground state (12 atoms, 4 k-points, 792 empty bands, 150 eV screening cutoff): 13 s on 16 vCPUs (AMD EPYC).", "Our DFT code, DD-RSH-CAM single point (12 atoms, 36 k-points): 18 s on 16 vCPUs (AMD EPYC).", "Our DFT code, DD-RSH-CAM's screened stand-in single point with band energies (12 atoms, 36 k-points, bands at 2 k-points): 49 s on 16 vCPUs (Intel Xeon).", "Our DFT code, r²SCAN single point (12 atoms, 75 k-points): 8 s on 4 vCPUs (AMD EPYC).", "Our DFT code, HSE06 single point with band energies (12 atoms, 36 k-points, bands at 2 k-points): 36 s on 16 vCPUs (AMD EPYC).", "Our DFT code, r²SCAN single point with band energies (12 atoms, 90 k-points, bands at 4 k-points): 8 s on 4 vCPUs (AMD EPYC).", "Our DFT code, r²SCAN DFPT Γ-point phonons, permittivity and Born charges with their ground state (12 atoms, 75 k-points, further k-points of its own for the field's response): 27 s on 16 vCPUs (AMD EPYC).", "pydefect, finite-size charge corrections, 16 runs: 2 to 3 s each on 4 vCPUs, summing to 41 s.", "Our DFT code, DD-RSH-CAM single point of a supercell, 4 runs (1 k-point): from 9.5 min (73 atoms) to 39 min (73 atoms, spin-polarised) on 4 vCPUs (Intel Xeon), summing to 73 min.", "Its runs, timed or not, include those on the perfect crystal, and the semilocal search for the defect's structures."]}}